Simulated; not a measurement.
{"formula": "Ag2AlBS4", "space_group": "I-4", "property": "Seebeck coefficient against doping and temperature", "of": {"carriers": "electrons"}, "method": {"name": "Boltzmann equation at a constant relaxation time, on r²SCAN's bands with spin–orbit coupling", "program": "The DFT code and BoltzTraP2 26.3.1"}, "notes": ["BoltzTraP2 interpolated the bands from 234 k-points that symmetry leaves distinct, and misses further points near the edges by about 2 meV.", "Each mass is that of one parabolic band with as many electrons and the same conductivity or Seebeck coefficient.", "The values without an axis are for grains of all orientations side by side.", "While one sign of carrier conducts, the coefficient depends on how the relaxation time changes with energy, and not on its length. The second set of values has scattering in proportion to the density of states, which in doped crystals missed measurements by more, nearly always falling short, and sometimes had the wrong sign.", "Doping only moves the Fermi level in the static crystal's bands, which is crude at 10²¹ per cm³. Phonon drag and polarons are left out, and whether the crystal can be so doped or so heated isn't calculated.", "The remaining notes are on the crystal's structure and ground state.", "r²SCAN puts Cu's and Ag's filled d levels too high, so such a compound's gap is typically 0.6 to 1.1 eV too narrow, and can close."], "caution": "Some of these results are doubtful; see the notes after them.", "values": {"net_doping_per_cm3": [1e+18, 1e+19, 1e+20, 1e+21], "seebeck_coefficient_microvolt_per_K": {"300 K": [-322, -145, -64, null], "600 K": [-437, -250, -121, null], "900 K": [-526, -334, -180, -106]}, "seebeck_coefficient_with_scattering_by_density_of_states_microvolt_per_K": {"300 K": [-266, -94, -15, null], "600 K": [-353, -163, -38, null], "900 K": [-416, -224, -70, 22]}, "seebeck_coefficient_by_axis_microvolt_per_K": {"a": {"300 K": [-322, -145, -63, null], "600 K": [-436, -249, -121, null], "900 K": [-526, -334, -181, -109]}, "c": {"300 K": [-321, -145, -65, null], "600 K": [-438, -251, -123, null], "900 K": [-526, -334, -179, -99]}}, "conductivity_over_relaxation_time_1e18_per_ohm_m_s": {"300 K": [0.1, 0.99, 7.6, null], "600 K": [0.091, 0.88, 7.3, null], "900 K": [0.079, 0.77, 6.8, 45]}, "conductivity_over_relaxation_time_by_axis_1e18_per_ohm_m_s": {"a": {"300 K": [0.11, 1.0, 7.7, null], "600 K": [0.093, 0.9, 7.4, null], "900 K": [0.08, 0.78, 6.8, 46]}, "c": {"300 K": [0.099, 0.95, 7.4, null], "600 K": [0.088, 0.85, 7.2, null], "900 K": [0.076, 0.75, 6.6, 42]}}, "fermi_level_above_the_conduction_band_bottom_eV": {"300 K": [-0.03, 0.05, 0.22, null], "600 K": [-0.12, 0.01, 0.2, null], "900 K": [-0.25, -0.07, 0.16, 0.48]}, "conductivity_mass_in_electron_masses": {"300 K": [0.27, 0.28, 0.37, null], "600 K": [0.31, 0.32, 0.38, null], "900 K": [0.36, 0.37, 0.42, 0.63]}, "seebeck_mass_in_electron_masses": {"300 K": [0.26, 0.27, 0.47, null], "600 K": [0.32, 0.34, 0.49, null], "900 K": [0.43, 0.44, 0.58, 1.3]}, "highest_power_factor_over_relaxation_time_1e10_W_per_m_K2_s": {"300 K": 6.0, "600 K": 27, "900 K": 50}, "doping_at_that_power_factor_per_cm3": {"300 K": 7e+20, "600 K": 8e+20, "900 K": 1e+21}, "seebeck_coefficient_at_that_power_factor_microvolt_per_K": {"300 K": -39, "600 K": -79, "900 K": -106}, "with_a_coefficient_of_at_least_100_microvolt_per_K": {"highest_power_factor_over_relaxation_time_1e10_W_per_m_K2_s": {"300 K": 2.2, "600 K": 12}, "doping_at_that_power_factor_per_cm3": {"300 K": 2e+19, "600 K": 2e+20}, "seebeck_coefficient_at_that_power_factor_microvolt_per_K": {"300 K": -102, "600 K": -100}}, "gap_of_these_bands_eV": 2.54}, "structure": {"cell": {"a": 5.59, "c": 9.546}, "sites": [["Ag", "2a", 0, 0, 0], ["Ag", "2c", 0, 0.5, 0.25], ["Al", "2b", 0, 0, 0.5], ["B", "2d", 0, 0.5, 0.75], ["S", "8g", 0.1821, 0.2784, 0.6353]], "relaxed_in": "r²SCAN", "starting_structure": "a calculated one from the Alexandria database"}, "ground_state": {"method": "r²SCAN", "program": "dft", "energy_above_hull_meV_per_atom": 28, "magnetic_order": "none"}, "notes_on_the_results": {"notes": ["The bands have a gap of 2.54 eV, against a gap of 2.56 eV without spin–orbit coupling.", "Within 0.3 eV of their bottom, the conduction bands have minima at Γ (one valley) and at Γ (one valley, 0.15 eV higher).", "A null Seebeck coefficient at one doping is where the Fermi level would lie over 0.5 eV beyond the gap, which wasn't calculated.", "The highest power factor is sought among the dopings of 10¹⁷ to 10²¹ per cm³ that give the coefficient the carriers' own sign, and leave the Fermi level within 0.5 eV of the gap. At 300, 600 and 900 K it is still rising at one of those limits. At 300 and 600 K its coefficient is under 100 μV/K in size, so the carriers' own conduction of heat would leave a poor thermoelectric."], "on_the_method": {"known_error": "In our only tests with gaps over 1 eV in r²SCAN, on three oxides and TiCoSb, whose gaps reach 2.2 eV, it fell short of all 14 measured coefficients, typically by a third."}}, "run_times": {"this_property": ["r²SCAN+SOC single point with band energies, 3 runs (8 atoms, 4×4×4 k-mesh): from 12 s (bands at 50 k-points) to 26 s (bands at 185 k-points) on 16 vCPUs (AMD EPYC), summing to 51 s.", "BoltzTraP2, band interpolation and Boltzmann transport (8 atoms, 12 bands, 234 irreducible k-points): 6 s on 4 vCPUs (Intel Xeon).", "BoltzTraP2, band interpolation and search for valleys (8 atoms, 12 bands, 234 irreducible k-points): 3 s on 4 vCPUs (Intel Xeon).", "Together these used 14 vCPU-minutes."]}}